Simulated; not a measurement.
{"formula": "Li2ZnSn2", "space_group": "I4_1/amd", "property": "relaxed structure and formation energy", "method": {"name": "r²SCAN", "program": "dft", "known_error": "On alloys and other crystals with few anions or none in our tests, it missed measured formation enthalpies by 0.05 eV per atom and volumes by 1.5% on average. Its competing phases and elements may have used any of our builds. Put on one zero, their energies agreed within 0.13 meV per atom in nine of ten, but about one magnetic run in fifty ended in another state."}, "notes": ["A learned potential took the relaxation's first steps, and DFT finished it. No distortion of lower symmetry was looked for, except any that an order of spins or orbitals brings, so the crystal may be unstable against one.", "The values with spin–orbit coupling rest on a further run, with no atom moved. All the others leave it out.", "The hull is built from a list of measured and predicted phases of these elements, in the same method. Most of those were relaxed by a learned potential and then loosely by DFT, which in a few left the potential's cell as it was.", "The states at the Fermi level are averaged over about 0.1 eV.", "The formation energy is relative to bcc Li, hcp Zn and grey Sn.", "Our list of phases has no other structure of this formula, so none was compared.", "r²SCAN puts grey tin, the reference for Sn, about 0.1 eV per atom too far below white tin, the metal (against the real difference in Mehl et al., arXiv:2010.07168). So a metal's formation energy can be about 0.1 eV too high for each Sn atom, as our fit to measured intermetallics also finds, with a wide scatter. That changes its energy above the hull only where elemental Sn is a competing phase."], "values": {"formation_energy_eV_per_atom": -0.323, "energy_above_hull_meV_per_atom": 0, "cohesive_energy_eV_per_atom": 2.55, "band_gap_eV": 0.0, "states_at_fermi_level_per_eV_per_atom": 0.08, "unenhanced_sommerfeld_coefficient_mJ_per_K2_per_mol_of_atoms": 0.2, "density_g_per_cm3": 5.18, "volume_Å3_per_atom": 20.3, "magnetic_order": "none", "formation_energy_with_spin_orbit_eV_per_atom": -0.324, "band_gap_with_spin_orbit_eV": 0.0, "states_at_fermi_level_with_spin_orbit_per_eV_per_atom": 0.09, "dimensions_of_bonding": 3, "is_polar": false, "nearest_neighbours_Å": {"Li–Zn": 2.72, "Zn–Sn": 2.72}, "neighbours": {"Li": "2 Zn at 2.72 Å, 7 Sn (1 at 2.96, 2 at 2.99 and 4 at 3.22 Å) and 2 Li at 2.99 Å", "Zn": "4 Li at 2.72 Å and 4 Sn at 2.72 Å", "Sn": "2 Zn at 2.72 Å, 7 Li (1 at 2.96, 2 at 2.99 and 4 at 3.22 Å) and 2 Sn at 2.98 Å"}, "lowest_mixture_of_other_formulas": [{"formula": "Li3Zn2Sn4", "space_group": "P6_3/mmc", "share_of_atoms": 0.54, "formation_energy_eV_per_atom": -0.282, "structure_is_from": "the Materials Project"}, {"formula": "Li7Zn4Sn4", "space_group": "Amm2", "share_of_atoms": 0.3, "formation_energy_eV_per_atom": -0.359, "structure_is_from": "our own calculations"}, {"formula": "LiSn", "space_group": "I4_1/amd", "share_of_atoms": 0.16, "formation_energy_eV_per_atom": -0.329, "structure_is_from": "the Materials Project"}], "energy_above_that_mixture_meV_per_atom": -11}, "structure": {"origin_choice": 2, "cell": {"a": 4.558, "c": 19.542}, "sites": [["Li", "8e", 0, 0.25, 0.0494], ["Zn", "4a", 0, 0.75, 0.125], ["Sn", "8e", 0, 0.25, 0.2007]], "relaxed_in": "r²SCAN", "before_relaxation": {"source": "a calculated one, made by putting other elements into a structure from the Materials Project or the Crystallography Open Database and relaxing it with the learned potential PET-OMat", "space_group": "I4_1/amd", "origin_choice": 2, "cell": {"a": 4.623, "c": 19.549}, "sites": [["Li", "8e", 0, 0.25, 0.0484], ["Zn", "4a", 0, 0.75, 0.125], ["Sn", "8e", 0, 0.25, 0.2008]]}}, "notes_on_the_results": {"notes": ["The relaxed crystal is itself among the listed phases, one from OQMD.", "No moments survive from a start with parallel spins.", "It has no gap, as the valence and conduction bands overlap, by at least 0.57 eV.", "With spin–orbit coupling it has no gap, as the valence and conduction bands overlap by at least 0.47 eV. Without it there is none, as they overlap by at least 0.57 eV. The two overlaps come from different k-points, so a change in them needn't all be the coupling's."]}, "run_times": {"relaxation_and_ground_state": ["The learned potential PET-MAD, first guess at the structure, which DFT may not use (10 atoms): 11 s on 4 vCPUs (AMD EPYC).", "r²SCAN single point, 4 runs (10 atoms): from 7 s (243 k-points, light settings) to 15 s (75 k-points, spin-polarised) on 4 vCPUs, summing to 44 s.", "r²SCAN relaxation (10 atoms, 243 k-points, 5 steps): 7 s on 16 vCPUs (Intel Xeon).", "r²SCAN single point with band energies, 2 runs (10 atoms, 243 k-points): 6 s (bands at 127 k-points) and 16 s (bands at 347 k-points) on 16 vCPUs (Intel Xeon).", "r²SCAN single point with band energies (10 atoms, 243 k-points, bands at 27 k-points): 14 s on 4 vCPUs (Intel Xeon).", "r²SCAN single point with density of states (10 atoms, 147 k-points, 1,176-point k-mesh for the density of states): 26 s on 16 vCPUs (Intel Xeon).", "r²SCAN+SOC single point with density of states (10 atoms, 147 k-points, 1,176-point k-mesh for the density of states): 24 s on 16 vCPUs (Intel Xeon).", "r²SCAN+SOC single point with band energies (10 atoms, 147 k-points, bands at 10 k-points): 9 s on 16 vCPUs (Intel Xeon).", "Together these used 28 vCPU-minutes."]}}